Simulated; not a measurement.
{"step": "Al(C2H5)(CH3)* → Al(CH3)* + C2H5*", "face": "Al₃Ta(110)", "about": "Part of a network of reactions for the thermal atomic layer deposition of Al3Ta on itself. The slab was cut from the crystal at rev-vdW-DF2's lattice (a = 3.846, c = 8.550 Å), and is 8.1 Å thick, with its lowest 57% of atoms held and Al outermost. In rev-vdW-DF2 it had the lowest surface energy of 23 endings of 9 low-index faces that aren't polar, each in its smallest cell, at chemical potentials midway between those of the film's equilibria with its two neighbouring solids. In rev-vdW-DF2's tests of this slab with Cl, CO and an adatom, a finer k-mesh than the energies' moved an energy of adsorption by up to 0.01 eV (0.7%), a wider cell (where the site was the same) by 0.01 eV (0.6%), and more held layers by 0.04 eV (2.3%), where the percentages are of those energies' mean size.", "method": "Plane-wave PAW DFT in our DFT code. rev-vdW-DF2 made the structures and vibrations, from starts that learned potentials proposed, and r²SCAN+rVV10, optB88-vdW and RPBE are single points on those structures. optB88-vdW is close kin to rev-vdW-DF2, so their agreement shows little, and RPBE has no dispersion, so it binds large fragments too weakly. A star marks what is adsorbed. Each fragment is alone in its cell on a clean face, where a film that grows is crowded and rough. Energies are electronic, with no zero-point energy unless they say so. The slab is Al66Ta18, with its lowest 48 atoms held, in a cell of 1.40 nm² by 25 Å, with a dipole correction. Its k-mesh is 2×2 shifted for structures and 3×3 for energies, which are extrapolated from a Gaussian smearing of 0.2 eV. Each energy had a search for lower electronic states. rev-vdW-DF2's also tested for a magnet, and the other methods have spin only where it found one. Wavenumbers are with the slab held still, so by the reduced mass the stretch of a bond to one of its atoms is too low, by up to about half where that atom is much the lighter. Reactants and products are each at their lowest found, and apart, from runs that aren't among those timed here. Atoms count as bonded within 1.22 times the sum of their covalent radii plus 0.1 Å, and hollows of different stacking aren't told apart.", "search": "The learned potential PET-MAD began 18 scans and 40 guesses with the bonds half made, and refined the lowest, which it also tried at 24 other places. Another learned potential climbed from 32 copies of the lowest tops. DFT tried 3 of the lowest paths, and a lower one may exist. Moves between sites and conformers are taken to be faster than the step. One calculator jumped between all these structures, which is the likely cause of any warning on its trajectory's energy.", "known_errors": ["Against 15 barriers of small molecules on Ru, Rh, Ir and NiAl, derived from measurements (three are those of functionals that match molecular beams, one of them RPBE), the mean absolute error was 0.41 eV (46% of the mean size) in rev-vdW-DF2, 0.50 (55%) in r²SCAN+rVV10, 0.35 (39%) in optB88-vdW and 0.16 (18%) in RPBE. On average rev-vdW-DF2 put the 7 from the gas 0.56 eV (77%) too low, the 5 splittings on the surface 0.29 eV (31%) too low and the 3 recombinations 0.28 eV (22%) too high. In rev-vdW-DF2, 29 differences between them of over 0.2 eV (0.87 on average) were 58% off, and 86% had the right sign. So rev-vdW-DF2 missed our pass mark (0.2 eV and 25%, with differences under 50% off and 85% right in sign). RPBE met it. Trends between faces are barely tested. No measured case had a halogen, a precursor or a large ligand, or was on Mo or a silicide.", "In all 26 whole reactions that were checked against tabulated enthalpies (of metal halides, carbonyls and RuO₄), all four methods put the way from the gaseous precursor to the film too far uphill, by a mean 1.6 to 1.9 eV a molecule (47% to 57% of the mean size). Their spread doesn't show this error, and how it's shared among the steps is unknown.", "A random 162 steps were searched again on PET-MAD alone, about three times as hard and from another seed. In rev-vdW-DF2 its top was over 0.1 eV lower (about 14% of a typical barrier) in 24, and that much higher in 11. Only 10 of the lower ones were converged saddles that lead to the products, and those were at most 0.5 eV lower.", "As a test of the program alone, VASP made r²SCAN+rVV10 single points on the same structures for 1099 steps of smaller fragments without spin. Its barriers differed from our DFT code's by a mean 0.004 eV (0.6% of their mean size), and by at most 0.03."], "outcome": "The top is a saddle that was converged on DFT's forces, with a negative curvature along its mode. DFT relaxations from its two sides gave the structures before and after it. Those could stop at 0.05 eV/Å, so either may be a shelf and no true minimum.", "top_above_the_reactants_eV": {"rev-vdW-DF2": 0.08, "r²SCAN+rVV10": 0.07, "optB88-vdW": 0.1, "RPBE": 0.12, "range": "0.05 eV, of values near zero (0.03 eV without RPBE)"}, "reaction_energy_eV": {"rev-vdW-DF2": 0.24, "r²SCAN+rVV10": 0.3, "optB88-vdW": 0.25, "RPBE": 0.13, "range": "0.17 eV, 74% of their mean size (0.06 eV without RPBE)", "signs": "agree"}, "rates": {"about": "By transition-state theory, at kT/h over the highest in free energy of the top and the two sides, with no tunnelling, diffusion or count of equivalent paths. Where two fragments meet, a constant is per site, and is to be multiplied by both coverages. The adsorbate's atoms vibrate harmonically on a rigid slab, with imaginary modes and those under 50 cm⁻¹ raised to that, which understates the entropy of what is loosely bound.", "°C": [200, 300, 400], "forward": {"rev-vdW-DF2_zero_point_change_to_the_top_eV": -0.01, "rev-vdW-DF2_prefactor_over_the_top_at_300_°C_per_s": "2.6e+12", "log10_rate_constant_per_s": {"rev-vdW-DF2": [11.2, 11.7, 11.9], "r²SCAN+rVV10": [10.5, 11.2, 11.6], "optB88-vdW": [11.1, 11.6, 11.7], "RPBE": [11.2, 11.4, 11.6], "range": [0.7, 0.5, 0.3], "range_without_RPBE": [0.7, 0.5, 0.3]}}, "backward": {"rev-vdW-DF2_zero_point_change_to_the_top_eV": 0.01, "rev-vdW-DF2_prefactor_over_the_top_at_300_°C_per_s": "6.0e+11", "log10_rate_constant_per_s": {"rev-vdW-DF2": [13.0, 13.1, 12.9], "r²SCAN+rVV10": [13.0, 13.1, 13.1], "optB88-vdW": [13.0, 13.1, 12.9], "RPBE": [11.9, 11.8, 11.8], "range": [1.1, 1.3, 1.3], "range_without_RPBE": [0.0, 0.0, 0.2]}}}, "in_rev-vdW-DF2": {"apart": {"Al(C2H5)(CH3)*": "Al to 4 Al and 1 Ta", "Al(CH3)*": "Al to 4 Al and 1 Ta", "C2H5*": "C to 1 Al"}, "along_the_path": {"before": {"eV_against_the_top_on_the_structures_mesh": -0.06, "parting_Al1–C2_Å": 2.18, "bonded": "Al to 3 Al and 1 Ta; C to 1 Al"}, "top": {"eV_against_the_top_on_the_structures_mesh": 0.0, "parting_Al1–C2_Å": 2.82, "bonded": "Al to 4 Al and 1 Ta; C to 1 Al"}, "after": {"eV_against_the_top_on_the_structures_mesh": 0.0, "parting_Al1–C2_Å": 3.08, "bonded": "Al to 4 Al and 1 Ta; C to 1 Al"}}, "at_the_top": {"bonds_to_the_slab_Å": {"Al1–Ta(s)": [2.6], "Al1–Al(s)": [2.81, 2.83, 2.97, 3.09], "C2–Al(s)": [2.06]}, "own_bonds_Å": {"C2–C5": 1.53, "Al1–C9": 1.97}, "bader_charge_e": -0.45, "bader_charges_e": {"Al1": 1.01, "C2": -0.68, "C5": 0.03, "C9": -0.73}, "work_function_eV": {"clean": 4.01, "with_it": 3.87}, "d_band_centre_of_the_bonded_atoms_when_clean_eV": 0.47, "largest_move_of_a_slab_atom_Å": 0.29, "wavenumbers_cm-1": "17i 26 55 68 91 111 131 165 207 218 252 404 557 614 631 661 873 924 977 1147 1174 1196 1364 1386 1392 1406 1421 1442 2893 2896 2931 2933 2948 2962 2999 3027", "structure_Å": "Al1 0.00 0.00 1.36; C2 1.53 -2.15 2.33; H3 1.79 -3.23 2.42; H4 0.55 -2.08 2.84; C5 2.59 -1.31 3.06; H6 3.59 -1.48 2.64; H7 2.64 -1.56 4.14; H8 2.40 -0.23 2.99; C9 -0.51 0.47 3.20; H10 -1.61 0.62 3.23; H11 -0.25 -0.29 3.94; H12 -0.05 1.42 3.50; Ta(s) 0.13 0.13 -1.24; Al(s) 1.55 -2.11 0.27; Al(s) -1.24 2.32 -0.03; Al(s) -1.28 -2.08 -0.04; Al(s) 1.53 2.31 -0.01"}}, "notes": ["In rev-vdW-DF2, r²SCAN+rVV10, optB88-vdW the top lies below the reactants or the products, so the barrier is only the rise to the higher of those."], "run_times": ["a search for a fragment's poses with the learned potential PET-MAD (96 atoms): 989 s on 16 vCPUs (Intel Xeon).", "a search for a step's saddles with the learned potential PET-MAD (96 atoms): 733 s on 16 vCPUs (AMD EPYC).", "rev-vdW-DF2 search for a saddle and its ends in our DFT code, with the learned potential PET-MAD choosing the steps, 2 runs (96 atoms): 608 to 1,083 s each on 16 vCPUs (AMD EPYC).", "rev-vdW-DF2 relaxation of a slab in our DFT code (84 atoms): 35 s on 16 vCPUs (AMD EPYC).", "rev-vdW-DF2 single point on a slab in our DFT code, with a search for lower electronic states, 3 runs (84 to 96 atoms): 18 to 637 s each on 16 vCPUs (AMD EPYC, Intel Xeon).", "r²SCAN+rVV10 single point on a slab in our DFT code, with a search for lower electronic states, 2 runs (84 to 96 atoms): 126 to 303 s each on 16 vCPUs (AMD EPYC, Intel Xeon).", "optB88-vdW single point on a slab in our DFT code, with a search for lower electronic states, 2 runs (84 to 96 atoms): 29 to 45 s each on 16 vCPUs (AMD EPYC).", "RPBE single point on a slab in our DFT code, with a search for lower electronic states, 2 runs (84 to 96 atoms): 28 to 38 s each on 16 vCPUs (AMD EPYC).", "searches for saddles and their ends with a learned potential, and not DFT (96 atoms): 45 s on one shared H100.", "rev-vdW-DF2 force constants of an adsorbate by finite differences in our DFT code, 2 runs (96 atoms): 487 to 1,693 s each on 16 vCPUs (AMD EPYC, Intel Xeon)."]}